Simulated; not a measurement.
{"formula": "LaRu4Sb12", "space_group": "Im-3", "property": "the elastic constants, and the bulk, shear and Young's moduli", "method": {"name": "small strains, starting from the crystal as relaxed in BLYP", "program": "our DFT code", "run_in": "BLYP", "as_run": ["Our DFT code strained the relaxed crystal, in BLYP."], "in_general": "The cell is strained slightly along each independent direction, its atoms are relaxed, and the elastic constants are read from the stresses, in the ground state's own method and magnetic order. The moduli are Hill's means for a dense polycrystal at 0 K. They say how a perfect crystal gives at first, and nothing of when it yields or breaks. Our DFT code, VASP or ABINIT gives the forces and stresses, and our own scripts fit the constants to them. Outside our DFT code they also relax the atoms, and they correct VASP's stress for its cutoff."}, "notes": ["Our DFT code strained the relaxed crystal, in BLYP."], "structure": {"cell": {"a": 9.599}, "sites": [["La", "2a", 0, 0, 0], ["Ru", "8c", 0.25, 0.25, 0.25], ["Sb", "24g", 0, 0.1577, 0.339]], "relaxed_in": "BLYP", "starting_structure": "a calculated one from the Materials Project"}, "values": {"bulk_modulus_in_GPa": 76, "shear_modulus_in_GPa": 43, "Young's_modulus_in_GPa": 109}, "notes_on_the_results": {"notes": ["Elastic constants in GPa (atoms relaxed under strains of about 2%): C₁₁ = 153, C₁₂ = 37.3, C₄₄ = 35.3.", "A polycrystal, by Hill's mean: bulk modulus 76.0 GPa, shear modulus 43.1 GPa, Young's modulus 109 GPa, Poisson's ratio 0.26."]}, "run_times": {"this_calculation": ["Our DFT code, BLYP relaxation in a fixed cell for the elastic constants, 2 runs (17 atoms, 8×8×8 k-mesh): 2.3 min (4 steps) and 2.7 min (5 steps) on 16 vCPUs (AMD EPYC)."]}}